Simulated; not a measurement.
{"formula": "CdTeO3", "space_group": "Pnma", "property": "relaxed structure and ground state", "method": {"name": "rev-vdW-DF2", "program": "VASP 6.6.1", "in_general": "The crystal is relaxed with density functional theory in VASP, a plane-wave PAW code, using rev-vdW-DF2, a nonlocal van der Waals functional, with spin. DFT starts from a learned potential's guess (PET-MAD or PET-OMat) where that lies near the starting structure, and from the starting structure too where the guess goes far. A few collinear magnetic orders are tried wherever a moment survives, and the relaxation keeps the starting symmetry unless such an order lowers it. All this is at 0 K, for perfectly ordered crystals, without zero-point energy, spin–orbit coupling or a Hubbard U. VASP gives the energies, forces and stresses, and our own optimiser moves the atoms and the cell, with the stress corrected for the finite cutoff."}, "structure": {"cell": {"a": 7.436, "b": 14.535, "c": 11.111}, "sites": [["Cd", "8d", 0.0393, -0.0003, 0.2322], ["Cd", "8d", 0.2079, 0.132, 0.9821], ["Te", "4c", 0.2005, 0.25, 0.2356], ["Te", "4c", 0.4264, 0.25, 0.7332], ["Te", "8d", 0.184, 0.0869, 0.5003], ["O", "4c", 0.1649, 0.25, 0.8543], ["O", "4c", 0.3559, 0.25, 0.0994], ["O", "8d", 0.0038, 0.6488, 0.3353], ["O", "8d", 0.0568, 0.1522, 0.1735], ["O", "8d", 0.0915, 0.6027, 0.0811], ["O", "8d", 0.1317, 0.5223, 0.5911], ["O", "8d", 0.23, 0.507, 0.8702]], "relaxed_in": "rev-vdW-DF2", "starting_structure": "a measured one from the Crystallography Open Database", "before_relaxation": {"space_group": "Pnma", "cell": {"a": 7.458, "b": 14.522, "c": 11.046}, "sites": [["Cd", "8d", 0.0352, 0.0007, 0.2329], ["Cd", "8d", 0.2169, 0.133, 0.98], ["Te", "4c", 0.1909, 0.25, 0.2336], ["Te", "4c", 0.4254, 0.25, 0.7301], ["Te", "8d", 0.194, 0.085, 0.5002], ["O", "4c", 0.16, 0.25, 0.8448], ["O", "4c", 0.3478, 0.25, 0.0982], ["O", "8d", 0.0145, 0.6492, 0.3335], ["O", "8d", 0.0596, 0.1525, 0.1743], ["O", "8d", 0.0875, 0.5951, 0.074], ["O", "8d", 0.1376, 0.5192, 0.5932], ["O", "8d", 0.2314, 0.508, 0.8686]]}}, "values": {"volume_Å3_per_atom": 15.01, "density_g_per_cm3": 6.37, "formation_energy_eV_per_atom": -1.206, "band_gap_eV": 2.6, "least_direct_gap_eV": 2.68, "magnetic_order": "none"}, "measured": ["Measured at 293 K: a = 7.458 Å, b = 14.522 Å and c = 11.046 Å (Poupon et al., Dalton Transactions, 2017; COD 7041643). The relaxed volume is 0.4% larger. In the measured cell, the relaxed fractional coordinates put every atom within 0.14 Å of its measured place."], "notes_on_the_results": {"notes": ["Relaxed CdTeO₃: space group Pnma, 80 atoms in the primitive cell, 15.01 Å³ per atom, 6.37 g/cm³", "Neighbours: Cd1 has 7 O (6 at 2.28 to 2.46 and 1 at 2.92 Å). Cd2 has 7 O at 2.25 to 2.71 Å. Te1 has 3 O (1 at 1.90 and 2 at 1.91 Å) [TeO₃ trigonal pyramid]. Te2 and Te3 have 4 O (3 at 1.91 to 2.02 and 1 at 2.37 to 2.47 Å). O1 has 2 Te at 2.02 and 2.37 Å and 2 Cd at 2.25 Å. O2, O4 and O5 have 1 Te at 1.90 to 1.91 Å and 2 Cd at 2.28 to 2.42 Å. O3 has 2 Te at 1.93 and 2.47 Å and 2 Cd at 2.46 and 2.71 Å. O6 has 1 Te at 1.92 Å and 3 Cd (1 at 2.33, 1 at 2.36 and 1 at 2.92 Å). O7 has 1 Te at 1.96 Å and 3 Cd (1 at 2.30, 1 at 2.31 and 1 at 2.38 Å). The shortest Cd–Cd distance is 3.43 Å.", "Formation energy: −1.206 eV per atom, from hcp Cd (space group P6_3/mmc), trigonal Te (space group P3_121) and O₂ molecules.", "Magnetism: no moments survive from a start with parallel spins.", "Band gap (rev-vdW-DF2): 2.60 eV, indirect, from Γ to a point near k = (0.33, 0, 0). At their nearest, the two edges' k-points lie 0.28 Å⁻¹ apart. The least direct gap is 2.68 eV, at the zone-boundary point k = (0, 0.5, 0.5). Here k is in the reciprocal axes of the conventional cell."]}, "run_times": {"this_calculation": ["The learned potential PET-MAD, first guess at the structure, which DFT may not use (80 atoms): 26 s on 4 vCPUs (AMD EPYC).", "VASP, rev-vdW-DF2 single point, 2 runs (80 atoms): 14 min (4 k-points, spin-polarised, light settings) and 23 min (16 k-points) on 32 vCPUs.", "The learned potential PET-OMat, finite-difference Hessian to precondition DFT's relaxation (80 atoms): 25 s on 4 vCPUs (AMD EPYC).", "VASP, rev-vdW-DF2 relaxation (80 atoms, 4 k-points, 5 steps): 40 min on 32 vCPUs (Intel Xeon).", "VASP, rev-vdW-DF2 single point with band energies (80 atoms, 12 k-points, bands at 87 k-points): 1.8 h on 32 vCPUs (AMD EPYC).", "Together these used 98 vCPU-hours."]}}